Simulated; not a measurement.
{"material": "amorphous Zr₇₀Ti₃₀ oxide", "nominal_atomic_percent": {"O": 66.67, "Ti": 10.0, "Zr": 23.33}, "how_its_cells_were_made": "The learned potential PET-MAD-S 1.6 cooled 6 melts of about 100 atoms (starting temperature 3600 to 3900 K) at 79 to 240 K/ps, with its pressure corrected to DFT's, to 45% of their starting temperature, and then to 300 K in a few ps. VASP, in r²SCAN+rVV10 without spin, then relaxed each glass's atoms and volume at 0 K. Springs kept the hot anions from pairing. So fast a quench leaves more disorder than a real glass has, and the composition may really crystallise or unmix.", "cell": "Number 4 of 6. One cell's values scatter about the glass's.", "atoms_in_the_cell": {"O": 66, "Ti": 10, "Zr": 23}, "structure": {"method": "A learned potential's quench, last relaxed in r²SCAN+rVV10 by our DFT code.", "cubic_cell_side_angstrom": 10.488, "positions_angstrom": {"O": [[10.42, 1.08, 7.61], [4.32, 5.95, 7.36], [4.73, 0.47, 5.58], [6.76, 5.91, 5.9], [7.11, 4.29, 8.15], [8.83, 5.6, 0.63], [9.62, 3.48, 7.1], [4.08, 7.34, 9.43], [7.23, 0.63, 5.35], [7.4, 8.82, 0.92], [1.61, 3.21, 7.42], [2.42, 9.2, 5.19], [2.1, 1.12, 5.77], [7.68, 3.24, 5.51], [5.03, 3.31, 6.41], [9.72, 7.4, 9.44], [10.47, 4.1, 9.86], [0.79, 5.49, 2.34], [8.16, 9.54, 8.74], [2.13, 7.97, 2.19], [10.03, 7.65, 1.71], [9.25, 9.89, 6.21], [6.87, 9.11, 3.6], [2.8, 4.45, 5.64], [9.27, 5.24, 4.44], [1.78, 1.84, 9.73], [4.85, 9.58, 8.07], [4.87, 7.41, 5.25], [4.36, 1.85, 10.47], [4.35, 4.06, 1.58], [1.79, 2.99, 2.04], [1.97, 9.9, 8.18], [5.74, 4.09, 3.99], [9.24, 1.86, 9.84], [3.56, 2.42, 4.41], [6.72, 8.72, 6.47], [7.13, 7.12, 8.47], [6.76, 2.84, 10.17], [9.33, 3.23, 2.14], [3.92, 1.66, 7.89], [1.63, 5.83, 7.8], [2.14, 9.67, 0.26], [10.22, 9.77, 0.0], [9.4, 6.05, 6.97], [4.63, 7.51, 1.89], [0.29, 8.38, 7.43], [1.37, 6.37, 4.74], [9.52, 0.29, 2.33], [9.75, 1.29, 4.76], [1.7, 0.5, 3.0], [6.95, 4.22, 1.69], [6.7, 0.66, 0.99], [3.8, 5.76, 3.59], [4.91, 1.12, 2.88], [2.32, 5.22, 0.1], [7.18, 2.17, 3.17], [0.05, 8.94, 3.93], [8.59, 7.78, 4.96], [4.52, 9.56, 0.29], [3.94, 4.12, 9.1], [1.7, 7.42, 10.01], [4.06, 9.48, 3.33], [6.83, 6.31, 3.2], [6.81, 1.37, 7.71], [0.75, 3.48, 4.48], [6.13, 6.14, 0.36]], "Ti": [[3.21, 0.48, 4.17], [6.79, 7.49, 4.62], [5.48, 5.65, 1.91], [0.37, 2.51, 8.74], [0.75, 8.79, 9.25], [3.06, 5.8, 8.86], [5.97, 10.44, 6.8], [3.08, 2.58, 6.38], [8.06, 4.76, 6.74], [3.35, 8.11, 0.58]], "Zr": [[5.54, 2.95, 8.53], [5.69, 9.67, 1.97], [2.2, 4.43, 3.46], [8.71, 9.96, 4.17], [4.73, 5.21, 5.42], [0.19, 2.03, 3.1], [7.84, 4.15, 3.55], [8.34, 0.06, 10.38], [0.91, 10.02, 6.34], [0.64, 9.44, 1.87], [0.69, 4.84, 6.33], [5.81, 2.45, 1.52], [3.43, 0.27, 9.35], [8.58, 3.62, 0.27], [3.19, 7.78, 3.95], [8.71, 1.61, 6.54], [2.86, 3.28, 0.3], [5.36, 7.6, 7.69], [8.75, 8.07, 7.31], [0.37, 6.02, 0.37], [5.78, 2.11, 4.65], [10.23, 6.85, 3.64], [7.84, 7.21, 10.39]]}}, "density": {"method": "The volume that VASP's r²SCAN+rVV10 gave after the learned potential's quench.", "known_error": "It was 4% from the measured density (root mean square) in 45 oxide glasses and dense films.", "g_per_cm3": 5.23}, "thermal_conductivity": {"method": "Calculated by the harmonic theory of Allen and Feldman, in r²SCAN+rVV10 without spin, by our plane-wave PAW DFT code. That relaxed the cell's atoms again at its volume, to 0.003 eV/Å, and found its force constants by perturbation theory, at 500 eV and Γ. They were interpolated to 4×4×4 wavevectors, with the long-ranged forces of the Born charges. A mode's diffusivity sums its couplings to the others by the heat flux, and we gave that sum's delta function a Gaussian's standard deviation of 1.2 meV, which is four spacings of the lower half of the modes. The modes have Bose–Einstein statistics, and the structure is frozen at every temperature. Anharmonicity, the long free paths of sound waves, any electrons' heat and a film's interfaces are left out.", "known_error": "It usually reads low, and it failed its check on films. For about 55 bulk oxide glasses at room temperature, it gave a median 0.8 of the measured value, and 0.65 to 1.1 for eight in ten. About a quarter of those were measured as diffusivities, which we multiplied by our own heat capacities. For 19 oxide and nitride films the median was 0.8 too, but that range was 0.5 to 1.6, and it predicted the changes between one laboratory's films no better than assuming none. In–Zn and In–Ga–Zn oxides read 0.45 to 0.75, and no oxide of Hf or Zr could be checked. Other temperatures are nearly unchecked, and the cold values can be much lower still, as Si₃N₄'s was at 100 K.", "at_300_k_w_per_m_k": 1.12, "along_x_y_and_z_at_300_k_w_per_m_k": [1.12, 1.18, 1.06], "by_temperature_w_per_m_k": {"100 K": 0.505, "150 K": 0.744, "200 K": 0.915, "250 K": 1.04, "300 K": 1.12, "400 K": 1.22, "500 K": 1.28, "600 K": 1.31}}, "dielectric_response": {"method": "Perturbation theory in r²SCAN+rVV10 by our DFT code, on a shifted 2×2×2 mesh, with the ions' part from the harmonic modes at Γ. One soft mode can dominate that part in a cell.", "known_error": "These weren't themselves checked against measurements. In 356 oxide cells both constants were a median 2% above those of a method in VASP, whose static constant erred by about 25% against measured oxides. That one was 1.6 to 1.8 times too high for five of nine films with much La or Zr, and only 0.4 to 0.6 of the four highest measured constants, those of Nb₂O₅, SrTa₂O₆, LaLuO₃ and a bismuth borate.", "electronic_dielectric_constant": 5.16, "static_dielectric_constant": 25.4, "mean_born_charges_e": {"O": -2.61, "Ti": 4.98, "Zr": 5.32}}, "notes_on_the_results": {"remarks": ["1 of the 6 melts showed Bragg peaks at first, and ended amorphous only when cooled again, faster."]}, "run_times": ["r²SCAN+rVV10 relaxation, perturbation theory with a field and Allen–Feldman sums in our DFT code (99 atoms): 520 s on 16 vCPUs (AMD EPYC)."]}